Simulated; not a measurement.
{"formula": "Fe3Al2Si3O12", "space_group": "Ia-3d", "property": "relaxed structure and ground state", "method": {"name": "optB88-vdW", "program": "VASP 6.6.1", "in_general": "The crystal is relaxed with density functional theory in VASP, a plane-wave PAW code, using optB88-vdW, a nonlocal van der Waals functional, with spin. DFT starts from a learned potential's guess (PET-MAD or PET-OMat) where that lies near the starting structure, and from the starting structure too where the guess goes far. A few collinear magnetic orders are tried wherever a moment survives, and the relaxation keeps the starting symmetry unless such an order lowers it. All this is at 0 K, for perfectly ordered crystals, without zero-point energy, spin–orbit coupling or a Hubbard U. VASP gives the energies, forces and stresses, and our own optimiser moves the atoms and the cell, with the stress corrected for the finite cutoff.", "caveats": ["This functional's exchange is a GGA's, which makes a magnetic insulator's gap far too narrow, or closes it. In our test rev-vdW-DF2 gave NiCl₂ 1.0 eV, where HSE06 gave 4.2.", "The ground state's runs didn't search the filling of the open d or f shell, so a state of lower energy, perhaps with a gap, may have been missed."]}, "notes": ["This functional's exchange is a GGA's, which makes a magnetic insulator's gap far too narrow, or closes it. In our test rev-vdW-DF2 gave NiCl₂ 1.0 eV, where HSE06 gave 4.2."], "caution": "Some of these results are doubtful; see the notes after them.", "values": {"volume_Å3_per_atom": 9.75, "density_g_per_cm3": 4.24, "formation_energy_eV_per_atom": -2.459, "band_gap_eV": 0.06, "least_direct_gap_eV": 0.06, "magnetic_order": "antiferromagnetic", "net_spin_moment_μB_per_formula_unit": 0.0, "largest_atomic_spin_moment_μB": 3.42}, "structure": {"cell": {"a": 11.596}, "sites": [["Fe", "24c", 0.125, 0, 0.25], ["Al", "16a", 0, 0, 0], ["Si", "24d", 0.375, 0, 0.25], ["O", "96h", 0.0337, 0.0491, 0.6527]], "relaxed_in": "optB88-vdW", "starting_structure": "a measured one from the Crystallography Open Database", "before_relaxation": {"space_group": "Ia-3d", "cell": {"a": 11.525}, "sites": [["Fe", "24c", 0.125, 0, 0.25], ["Al", "16a", 0, 0, 0], ["Si", "24d", 0.375, 0, 0.25], ["O", "96h", 0.034, 0.049, 0.6528]]}}, "measured": ["Measured at 293 K: a = 11.525 Å (Physics and Chemistry of Minerals 19, 121, 1992; COD 9006109). That crystal was made under high pressure. The relaxed volume is 1.9% larger. In the measured cell, the relaxed fractional coordinates put every atom within 0.01 Å of its measured place."], "notes_on_the_results": {"notes": ["Relaxed Fe₃Al₂Si₃O₁₂: space group Ia-3d, 80 atoms in the primitive cell, 9.75 Å³ per atom, 4.24 g/cm³", "Neighbours: Fe has 8 O (4 at 2.23 and 4 at 2.38 Å). Al has 6 O at 1.90 Å [AlO₆ octahedron]. Si has 4 O at 1.65 Å [SiO₄ tetrahedron, angles 100 to 114°]. O has 1 Si at 1.65 Å, 1 Al at 1.90 Å (Si–O–Al 132°) and 2 Fe at 2.23 and 2.38 Å. The shortest Fe–Si distance is 2.90 Å, Fe–Al 3.24 Å, Al–Si 3.24 Å, Fe–Fe 3.55 Å and Si–Si 3.55 Å.", "Formation energy: −2.459 eV per atom, from ferromagnetic bcc Fe (space group Im-3m), fcc Al (space group Fm-3m), Si (space group Fd-3m) and O₂ molecules.", "Magnetism: undecided, since the lowest states are too close to rank with confidence. One has a net moment of 12.0 μB per formula unit, and the results here are for another, which is antiferromagnetic, with no net moment. Spins are opposed in half of the Fe–Fe pairs at 3.55 Å. The spins form alternating (111) layers, 1.7 Å apart. The moments within atomic spheres, whose radii are about 0.4 of each atom's shortest bond and so grow with it, are Fe ±3.42; O ±0.06 and ±0.02 μB. A doubled cell would be over our limit of 80 atoms, so spins that are one cell apart were parallel in every start.", "This is the lowest state found from seven collinear starts. On the structure to which parallel spins first relaxed, rougher runs with fewer k-points give the states these energies in meV per Fe, by the share of Fe–Fe pairs that are opposed: 2/3 at 3.55 Å, 1/3 at 5.42 Å and all at 5.79 Å, −10.0; this order (half at 3.55 Å, half at 5.42 Å and none at 5.79 Å), −9.4; 2/3 at 3.55 Å, 2/3 at 5.42 Å and none at 5.79 Å, −7.6; none at 3.55 Å, all at 5.42 Å and all at 5.79 Å, −4.6; parallel, 0. With each relaxed and with the full k-points, this state lies 2.8 meV per Fe below parallel spins. The order that is lowest in the list has no final run to set against this one, so the pattern of the opposed spins is in doubt. The list leaves out further states, from −2.4 up.", "Parallel spins gain 9.1 meV per Fe by a distortion that changes the crystal's symmetry, to which an opposed order led, and the comparison allows for that.", "This order strains the crystal by up to 0.3% and shifts atoms by up to 0.07 Å, which is averaged out in the structure above. Before that averaging, half of Fe has 8 O at 2.19 to 2.39 Å and half has 8 O at 2.21 to 2.45 Å.", "Band gap (optB88-vdW): 0.06 eV, direct, at N."], "on_the_method": {"caveats": ["The order that is lowest in the list has no final run to set against this one, so the pattern of the opposed spins is in doubt."]}}, "run_times": {"this_calculation": ["The learned potential PET-OMat, first guess at the structure, which DFT may not use (80 atoms): 12 s on 4 vCPUs (Intel Xeon).", "VASP, optB88-vdW single point, 14 runs (80 atoms): from 3.5 min (3×3×3 k-mesh, light settings) to 1.8 h (3×3×3 k-mesh, spin-polarised, light settings) on 32 vCPUs, summing to 8.6 h.", "The learned potential PET-OMat, finite-difference Hessian to precondition DFT's relaxation, 4 runs (80 atoms): 15 to 21 s each on 4 vCPUs, summing to 71 s.", "VASP, optB88-vdW relaxation, 4 runs (80 atoms, spin-polarised): from 50 min (3×3×3 k-mesh, 3 steps) to 6.5 h (4×4×4 k-mesh, 3 steps) on 32 vCPUs (AMD EPYC), summing to 15 h.", "VASP, optB88-vdW single point with band energies (80 atoms, 4×4×4 k-mesh, bands at 71 k-points, spin-polarised): 5.2 h on 32 vCPUs (AMD EPYC).", "Together these used 919 vCPU-hours."]}}